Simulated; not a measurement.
{"formula": "Hf2As", "space_group": "Pnma", "property": "orbital make-up of the electronic states", "method": {"name": "r²SCAN, with Löwdin's projections of the states", "program": "our DFT code", "known_error": "In our tests on 61 crystals, our DFT code and VASP agreed within 0.05 eV on a centre and 1 point on a share nine times in ten, but another choice of orbitals often changes a share by 10 to 60% of itself, and typically moves a centre by 0.1 eV, or by 0.3 for an early metal's d and 0.7 for a metal's p."}, "notes": ["Our DFT code projects the states on free atoms' orbitals, made orthogonal by Löwdin's method, and our own script averages over energy, so counts and shares are approximate.", "A shell's centre is the mean energy of the middle 80% of its filled states, over all its element's atoms, and its marks are the means around their 10% and 90% points. Its count includes its share of the bonds, so a formally empty shell has one too.", "Energies are from the Fermi level, and states are counted down to −17 eV. A shell may have gaps between its marks, so its centre is a mean and needn't be a level. Weight in a distant band can pull a mark far out, and the centre too.", "Densities of states are of both spins, and are converged to about 5%, except beside narrow peaks and in dips. Those at the Fermi level are averaged over about 0.1 eV, so beside a steep edge they take in its tail.", "The rest of the states lies in shells that aren't named, such as most elements' outer s, or in no orbital, as between the atoms. Most metals' empty p shells aren't projected on, so their neighbours' counts and shares take in part of that weight.", "These states are calculated without spin–orbit coupling, which would split Hf 5d."], "caution": "The crystal's structure or ground state is in some doubt; see the notes after the results.", "values": {"filled_shells": {"Hf 5d": {"electrons_per_atom": 3.2, "centre_eV": -2.03, "lower_mark_eV": -6.7, "upper_mark_eV": -0.3}, "As 4s": {"electrons_per_atom": 1.4, "centre_eV": -12.05, "lower_mark_eV": -12.7, "upper_mark_eV": -9.4}, "As 4p": {"electrons_per_atom": 3.6, "centre_eV": -4.24, "lower_mark_eV": -6.0, "upper_mark_eV": -2.1}}, "states_at_the_fermi_level_per_eV_per_atom": 0.5, "mean_states_per_eV_per_atom_in_ranges_from_the_fermi_level": {"−1.5 to 0 eV": 0.95, "−0.3 to 0 eV": 0.65, "0 to 0.3 eV": 0.42, "0 to 1.5 eV": 0.42}, "shares_at_the_fermi_level_percent": {"Hf 5d": 89, "As 4p": 4, "As 4s": 1, "the rest": 6}, "states_at_the_fermi_level_per_eV_per_atom_of_its_element": {"Hf 5d": 0.66, "As 4s": 0.009, "As 4p": 0.065}}, "structure": {"cell": {"a": 7.213, "b": 3.576, "c": 8.963}, "sites": [["Hf", "4c", 0.0187, 0.25, 0.168], ["Hf", "4c", 0.1478, 0.25, 0.5627], ["As", "4c", 0.2734, 0.25, 0.8492]], "relaxed_in": "r²SCAN", "starting_structure": "a calculated one from the Alexandria database"}, "ground_state": {"method": "r²SCAN", "program": "our DFT code", "energy_above_hull_meV_per_atom": 37, "magnetic_order": "none"}, "notes_on_the_results": {"notes": ["Within 1.5 eV of the Fermi level the density of states, per eV and atom and averaged over about 0.1 eV, is highest (1.41) at −1.30 eV. It stays above half of that from −1.58 to −0.68 eV, which reaches beyond those 1.5 eV. Within 1.5 eV of the Fermi level it is lowest (0.27) at +0.55 eV.", "The remaining notes are on the crystal's structure and ground state.", "The crystal lies 37 meV per atom above another structure of this formula, one from the Materials Project in space group Pnnm."]}, "run_times": {"this_property": ["Our DFT code, r²SCAN single point with density of states (12 atoms, 200 k-points, 1,296-point k-mesh for the density of states): 87 s on 16 vCPUs (Intel Xeon)."]}}